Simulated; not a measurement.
{"formula": "SrCa3Rh", "space_group": "Pm", "property": "electric field gradients and quadrupole couplings", "method": {"name": "r²SCAN", "program": "dft", "known_error": "In our tests on 74 crystals, none a known magnet or with a U, 83 quadrupole couplings lay typically 10% from the measured ones, but small ones can be far off, and in four salts with nearly degenerate d orbitals Fe's Mössbauer splittings were mostly 1.6 to 3 times too large."}, "notes": ["The gradients are for atoms at rest. Vzz is the tensor's principal value of largest size. A coupling is the size of eQVzz/h, for the isotope's tabulated quadrupole moment Q (Stone, IAEA, INDC(NDS)-0833, 2021). A site's number counts its element's sites in the structure's order."], "caution": "Some of these results are doubtful; see the notes after them.", "values": {"sites": {"Sr1": {"Vzz_1e21_V_per_m2": -3.86, "asymmetry": 0.4, "isotope": "87Sr", "quadrupole_coupling_size_MHz": 28.5, "highest_NQR_line_MHz": 4.69}, "Sr2": {"Vzz_1e21_V_per_m2": 3.07, "asymmetry": 0.49, "isotope": "87Sr", "quadrupole_coupling_size_MHz": 22.7, "highest_NQR_line_MHz": 3.7}, "Ca1": {"Vzz_1e21_V_per_m2": 2.11, "asymmetry": 0.37, "Vzz_axis": "at 89° to its shortest bond (to Rh)", "isotope": "43Ca", "quadrupole_coupling_size_MHz": 2.08, "highest_NQR_line_MHz": 0.44}, "Ca2": {"Vzz_1e21_V_per_m2": 1.79, "asymmetry": 0.07, "Vzz_axis": "at 74° to its shortest bond (to Rh)", "isotope": "43Ca", "quadrupole_coupling_size_MHz": 1.77, "highest_NQR_line_MHz": 0.378}, "Ca3": {"Vzz_1e21_V_per_m2": 2.08, "asymmetry": 0.27, "Vzz_axis": "at 89° to its shortest bond (to Rh)", "isotope": "43Ca", "quadrupole_coupling_size_MHz": 2.05, "highest_NQR_line_MHz": 0.437}, "Ca4": {"Vzz_1e21_V_per_m2": -1.45, "asymmetry": 0.53, "Vzz_axis": "towards a neighbouring Rh", "isotope": "43Ca", "quadrupole_coupling_size_MHz": 1.43, "highest_NQR_line_MHz": 0.297}, "Ca5": {"Vzz_1e21_V_per_m2": 2.17, "asymmetry": 0.44, "Vzz_axis": "at 76° to its shortest bond (to Rh)", "isotope": "43Ca", "quadrupole_coupling_size_MHz": 2.14, "highest_NQR_line_MHz": 0.45}, "Ca6": {"Vzz_1e21_V_per_m2": 2.43, "asymmetry": 0.32, "Vzz_axis": "at 88° to its shortest bond (to Rh)", "isotope": "43Ca", "quadrupole_coupling_size_MHz": 2.4, "highest_NQR_line_MHz": 0.509}, "Rh1": {"Vzz_1e21_V_per_m2": -1.14, "asymmetry": 0.94}, "Rh2": {"Vzz_1e21_V_per_m2": 2.5, "asymmetry": 0.78}}}, "structure": {"cell": {"a": 9.066, "b": 4.081, "c": 9.691, "beta": 101.43}, "sites": [["Sr", "1a", 0, 0, 0], ["Sr", "1b", 0.4236, 0.5, 0.1418], ["Ca", "1a", 0.2104, 0, 0.4108], ["Ca", "1a", 0.3526, 0, 0.7873], ["Ca", "1a", 0.5996, 0, 0.5195], ["Ca", "1b", 0.0165, 0.5, 0.6409], ["Ca", "1b", 0.662, 0.5, 0.8518], ["Ca", "1b", 0.8122, 0.5, 0.2464], ["Rh", "1a", 0.6539, 0, 0.0572], ["Rh", "1b", 0.3825, 0.5, 0.5869]], "relaxed_in": "r²SCAN", "starting_structure": "a calculated one from the Alexandria database"}, "ground_state": {"method": "r²SCAN", "program": "dft", "energy_above_hull_meV_per_atom": 43, "magnetic_order": "ferromagnetic", "kind_of_order_is_decided_in_this_method": false}, "notes_on_the_results": {"notes": ["The run for the nuclei lost most of the crystal's weak moments, so its values aren't those of the magnetic state.", "At Sr1, Sr2, Rh1 and Rh2, a coarser mesh of k-points may change the gradient by up to a quarter, or by 0.04 × 10²¹ V/m² where it is small.", "Where the asymmetry is near 1, Vzz's sign and axis say little.", "The remaining notes are on the crystal's structure and ground state.", "The magnetic order is undecided, since no order with opposed spins was tried. DFT often gives a metal weak moments that the real one lacks, so this one's may not be real."]}, "run_times": {"this_property": ["r²SCAN single point with electric field gradients, 2 runs (10 atoms, spin-polarised): 8.6 min (528 k-points) and 14 min (1,080 k-points) on 16 vCPUs (Intel Xeon)."]}}